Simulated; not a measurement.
{"formula": "K3EuSi2O7", "space_group": "P6_3/mmc", "property": "electric field gradients and quadrupole couplings", "method": {"name": "r²SCAN", "program": "dft", "known_error": "In our tests on 74 crystals, none a known magnet or with a U, 83 quadrupole couplings lay typically 10% from the measured ones, but small ones can be far off, and in four salts with nearly degenerate d orbitals Fe's Mössbauer splittings were mostly 1.6 to 3 times too large."}, "notes": ["The gradients are for atoms at rest. Vzz is the tensor's principal value of largest size. A coupling is the size of eQVzz/h, for the isotope's tabulated quadrupole moment Q (Stone, IAEA, INDC(NDS)-0833, 2021). A site's number counts its element's sites in the structure's order.", "Spin–orbit coupling is left out, which can move the gradients at and beside Eu. In our tests it moved some heavy elements' by next to nothing, and Bi's in Bi₂Se₃ by over half.", "The gradients are those of the magnetic state, whose order, uneven filling of the orbitals or slight distortion can give a site a gradient or an asymmetry that the structure's symmetry forbids. Where it makes a site's atoms differ, the largest is given. An NQR line leaves out the hyperfine field of that order, which would split it.", "The remaining notes are on the crystal's structure and ground state.", "r²SCAN puts Eu's filled 4f levels too high, which narrows the gap of a compound of divalent Eu or closes it, and its volume can be 5% too small. It also binds trivalent Eu too weakly, by about 0.6 eV for each Eu atom beyond its usual error, in our test against measurement.", "Beside the open 4f shell of trivalent Ce, Eu or Yb, the gap in r²SCAN usually opens at the 4f levels, and was 4 to 8 times too narrow in our tests on five oxides.", "r²SCAN can choose the wrong magnetic order, or give one to a crystal that really has none."], "caution": "The crystal's structure or ground state is in some doubt; see the notes after the results.", "values": {"sites": {"K1": {"Vzz_1e21_V_per_m2": -3.29, "asymmetry": 0.0, "Vzz_axis": "along c", "isotope": "39K", "quadrupole_coupling_size_MHz": 4.8, "highest_NQR_line_MHz": 2.4}, "K2": {"Vzz_1e21_V_per_m2": 3.36, "asymmetry": 0.0, "Vzz_axis": "along c (towards a neighbouring Si)", "isotope": "39K", "quadrupole_coupling_size_MHz": 4.89, "highest_NQR_line_MHz": 2.45}, "Eu": {"Vzz_1e21_V_per_m2": null}, "Si": {"Vzz_1e21_V_per_m2": 2.5, "asymmetry": 0.0}, "O1": {"Vzz_1e21_V_per_m2": 8.77, "asymmetry": 0.0, "isotope": "17O", "quadrupole_coupling_size_MHz": 5.43, "highest_NQR_line_MHz": 1.63}, "O2": {"Vzz_1e21_V_per_m2": 3.83, "asymmetry": 0.21, "isotope": "17O", "quadrupole_coupling_size_MHz": 2.37, "highest_NQR_line_MHz": 0.705}}}, "structure": {"cell": {"a": 5.842, "c": 14.221}, "sites": [["K", "2b", 0, 0, 0.25], ["K", "4f", "1/3", "2/3", 0.587], ["Eu", "2a", 0, 0, 0], ["Si", "4f", "1/3", "2/3", 0.1341], ["O", "2c", "1/3", "2/3", 0.25], ["O", "12k", 0.1812, 0.3624, 0.0981]], "relaxed_in": "r²SCAN", "starting_structure": "a guess, made by putting other elements into another crystal's structure, and relaxing or resizing it with learned potentials"}, "ground_state": {"method": "r²SCAN", "program": "dft", "energy_above_hull_meV_per_atom": 0, "magnetic_order": "ferromagnetic", "kind_of_order_is_decided_in_this_method": false}, "notes_on_the_results": {"notes": ["In 10²¹ V/m², Vzz comes out as −5.25 (asymmetry 0.00) at Eu. That isn't given as a value, since the f shell isn't half full, and this calculation can't be relied on for which of its orbitals are filled.", "The remaining notes are on the crystal's structure and ground state.", "Its Eu has a moment of about 6 μB, which marks it as trivalent, or nearly so. The real trivalent ion has no moment in its ground state, since its orbital moment, which is left out here, cancels its spin. r²SCAN also puts its one empty majority-spin 4f level at or just above the Fermi level, which closes any real gap or makes it far too narrow.", "The magnetic order is undecided, since the lowest states are too close to rank with confidence.", "The gap depends on the order: in r²SCAN and on the same k-points, another state, with opposed spins and no net moment, has a gap that is 0.06 eV wider."]}, "run_times": {"this_property": ["r²SCAN single point with electric field gradients (26 atoms, 147 k-points, spin-polarised): 44 s on 16 vCPUs (Intel Xeon)."]}}